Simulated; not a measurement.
{"formula": "C13H10N2O4", "space_group": "P2_1", "property": "band gap", "method": {"name": "HSE06, without phonons or spin–orbit coupling, but for the values that name the coupling", "program": "dft", "known_error": ""}, "notes": ["Coordinates of k are in the reciprocal axes of the conventional cell."], "values": {"band_gap_eV": 3.18, "gap_type": "indirect", "valence_top_at": "Γ", "conduction_bottom_at": "zone-boundary point k = (0.5, 0.5, 0)", "least_direct_gap_eV": 3.46, "least_direct_gap_at": "zone-boundary point k = (0.5, 0.5, 0)", "band_gap_with_spin_orbit_eV": 3.18}, "structure": {"cell": {"a": 5.946, "b": 5.064, "c": 18.27, "beta": 91.42}, "sites": [["C", "2a", 0.0098, 0, 0.1161], ["C", "2a", 0.0914, 0.6199, 0.8248], ["C", "2a", 0.1038, 0.2991, 0.9207], ["C", "2a", 0.1736, 0.8756, 0.5533], ["C", "2a", 0.1865, 0.0786, 0.6045], ["C", "2a", 0.1707, 0.2294, 0.2665], ["C", "2a", 0.3057, 0.5528, 0.8032], ["C", "2a", 0.3159, 0.2273, 0.8975], ["C", "2a", 0.3487, 0.6945, 0.5496], ["C", "2a", 0.3707, 0.0971, 0.6523], ["C", "2a", 0.42, 0.353, 0.84], ["C", "2a", 0.466, 0.2105, 0.4027], ["C", "2a", 0.4562, 0.4115, 0.3505], ["H", "2a", 0.0281, 0.1991, 0.9662], ["H", "2a", 0.0286, 0.8593, 0.5164], ["H", "2a", 0.0525, 0.2229, 0.6084], ["H", "2a", 0.1741, 0.0638, 0.0991], ["H", "2a", 0.2377, 0.6197, 0.2804], ["H", "2a", 0.3314, 0.0678, 0.4058], ["H", "2a", 0.3778, 0.6538, 0.7571], ["H", "2a", 0.3439, 0.538, 0.5091], ["H", "2a", 0.3803, 0.2536, 0.6925], ["H", "2a", 0.4137, 0.7925, 0.1757], ["O", "2a", 0.0218, 0.3175, 0.214], ["O", "2a", 0.2004, 0.9962, 0.2802], ["O", "2a", 0.3385, 0.8926, 0.9827], ["O", "2a", 0.3789, 0.4501, 0.0879], ["N", "2a", 0.2767, 0.4354, 0.2989], ["N", "2a", 0.4336, 0.009, 0.9335]], "relaxed_in": "r²SCAN+rVV10", "starting_structure": "a measured one from the Crystallography Open Database"}, "ground_state": {"method": "r²SCAN+rVV10", "program": "dft", "energy_above_hull_meV_per_atom": 331, "band_gap_eV": 2.33, "magnetic_order": "none"}, "notes_on_the_results": {"notes": ["Spin–orbit coupling doesn't change the gap in r²SCAN on this structure, and so is taken not to change HSE06's."]}, "run_times": {"this_property": ["HSE06 single point with band energies (58 atoms, 18 k-points, bands at 7 k-points): 68 s on 16 vCPUs (Intel Xeon).", "r²SCAN single point, 2 runs (58 atoms): 8 s (18 k-points) and 26 s (84 k-points) on 16 vCPUs (Intel Xeon).", "r²SCAN single point with band energies, 2 runs (58 atoms, 18 k-points): 25 s (bands at 31 k-points) and 48 s (bands at 54 k-points) on 16 vCPUs (Intel Xeon).", "r²SCAN+SOC single point with band energies (58 atoms, 18 k-points, with a search for the band edges over many further k-points): 4.7 min on 16 vCPUs (Intel Xeon).", "Together these used 2.0 vCPU-hours.", "Of these, the runs added for a study of the band edges with spin–orbit coupling (methods run: r²SCAN, r²SCAN+SOC) used 1.7 vCPU-hours.", "A calculation may also rest on runs that weren't added for it."]}}